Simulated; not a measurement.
{"material": "amorphous SiO₂/largely crystalline HfO₂ with an oxide layer of 50% V and 50% W", "family": "dipole layers between amorphous silica and largely crystalline hafnia", "design": {"dopant": "V", "codopant": "W", "share": 50}, "added_cations_1e14_per_cm2": {"V": 3.63, "W": 3.63}, "method": "Learned potentials made this structure. NEP89 quenched the two films, and PET-MAD relaxed them, and then, with every mass set to 25 u, melted the middle of the stack at 5000 K, held it at 3200 K for 4.5 ps, cooled it to 1400 K in 9 ps and then to 100 K, and relaxed it. r²SCAN at 500 eV (PAW, Γ point, dipole correction) then relaxed it for up to 12 steps, towards 0.12 eV/Å. Atoms tagged 0 stayed where the potentials put them, and those tagged 2 moved as one body. The undoped stacks' and crystalline oxides' values were calculated beforehand in the DFT code, with the same PAW files. A threshold shift is the vacuum step of a blank, which is the same stack with a layer of HfO₂, less this stack's. Each film's order is measured by the strongest Bragg peak of its outermost 12 cations, which is 1 in a perfect crystal. With only that many atoms, even a glass has a sizeable peak by chance. They are mostly atoms that are held during the melt, so either film can be less ordered nearer the layer. A cell counts only if a chain of bonds to oxygen joins the silica to the hafnia. By our own rule, a bond is within 1.25 times the sum of two covalent radii, or 3.1 Å for Ag, Cd, Hg, Tl, Pb, Bi and Po. This test wasn't applied to the blank's cells, or to those of the check against measurements.", "check_against_measurements": "This method missed its check: for six elements, differences between mean shifts were 0.32 V off, where 0.25 was allowed and predicting no change gives 0.44. That supports a large change's direction, and not its size. The other quantities are unchecked. No measured shift was compared for V. No measured shift was compared for W.", "limits": "There is no silicon channel, gate metal or fixed charge, and the layer was put at the interface by hand. The potentials have no explicit long-range electrostatics. PET-MAD's energies favour large dipoles more than r²SCAN's do, so it probably exaggerates differences between layers. The slab's free faces can set its gap. The melt's height is fixed by an assumed volume for each oxide, which the added thickness mostly repeats.", "zero_of_the_shifts": "The blank only adds HfO₂ to HfO₂, which should shift nothing, yet its vacuum step lies 0.26 ± 0.05 V from that of the stack with no layer, for an unknown cause. So the zero of these shifts is unsure by about that much, and those from the blank were mostly more negative than the measured ones. This layer's mean shift is negative from the blank and positive from the stack with no layer, so the calculation doesn't show which way it moves a threshold.", "threshold_shift_of_all_cells_V": {"mean": -0.227, "standard_error": 0.069, "cells": 107, "mean_from_the_stack_with_no_layer": 0.031}, "r2SCAN": {"vacuum_step_hafnia_less_silica_eV": -1.504, "slab_gap_eV": 2.176, "highest_filled_state_shares": {"O": 0.95, "Si": 0.0, "Hf": 0.04, "V": 0.0, "W": 0.0}, "lowest_empty_state_shares": {"O": 0.26, "Si": 0.0, "Hf": 0.02, "V": 0.71, "W": 0.01}, "threshold_shift_V": -0.04, "largest_force_left_eV_per_angstrom": 0.462, "dopants": {"V": {"effective_coordination_number": 3.79, "oxygen_bond_angstrom": 1.721, "share_of_its_oxygens_on_Si": 0.19, "share_of_its_oxygens_on_Hf": 0.5}, "W": {"effective_coordination_number": 4.2, "oxygen_bond_angstrom": 1.811, "share_of_its_oxygens_on_Si": 0.11, "share_of_its_oxygens_on_Hf": 0.67}}, "strongest_Bragg_peak_of_the_outermost": {"Hf": 1.0, "Si": 0.63}, "fewest_bonds_to_cut_to_part_the_films": 6, "Si_O_Si_bridges": 44, "oxygens_on_one_Si": 8, "O_O_bonds": 0}, "structure_from_the_learned_potentials": {"cell_angstrom": [10.5, 10.5, 30.0], "elements": "O Si Si Si O O O Si O O O O O O O Si O O Si Si O O Si O O Si O O Si O Si O Si O Si O O O Si O O O O O Si Si O O O Si O O O O Si O O Si O O O O O Si O Si O Si Si Si O O O O O Hf O Hf O O Hf Hf Hf Hf Hf O O O Hf O O O O Hf O Hf O O O O O O O O O O O O O Hf O Hf Hf O Hf Hf O O O O Hf Hf O O O Hf O O Hf O Hf Hf Hf O O O Hf O O O O Hf O O V W O O O O W V V O O O O O O O O W O V O O O O O W O O O O", "tags": "111010100110101011000100100011101000011111101111011010101000010100111010111121111111212121222221221212221222122122211111211122211122221122122121111111111111111111111111111111", "positions_angstrom": [[2.359, 9.791, 11.553], [6.423, 9.732, 10.202], [3.001, 6.906, 12.758], [6.634, 8.382, 7.3], [8.414, 1.755, 12.322], [3.826, 2.789, 8.615], [4.339, 10.36, 13.166], [9.465, 2.589, 8.068], [0.504, 2.255, 7.604], [1.608, 7.725, 12.914], [0.609, 8.339, 10.409], [0.215, 10.23, 7.562], [4.833, 9.933, 10.537], [9.564, 5.928, 5.881], [7.151, 0.676, 10.297], [0.152, 10.073, 5.926], [0.884, 3.492, 11.526], [7.135, 3.365, 10.755], [8.408, 1.641, 5.631], [4.251, 2.934, 7.076], [5.741, 6.997, 7.302], [4.977, 1.223, 15.978], [5.97, 5.375, 7.223], [7.142, 5.053, 6.159], [6.644, 5.993, 11.068], [5.689, 0.572, 5.893], [8.088, 7.968, 6.757], [10.138, 7.206, 8.191], [1.527, 1.932, 11.121], [2.529, 5.665, 11.827], [6.291, 4.639, 10.27], [8.391, 1.663, 7.266], [3.556, 3.492, 9.997], [6.766, 9.087, 8.742], [2.854, 0.858, 5.939], [1.548, 0.157, 5.267], [4.211, 0.313, 5.223], [1.174, 1.082, 9.789], [10.169, 7.187, 9.779], [8.436, 7.012, 12.735], [4.75, 4.34, 10.614], [10.236, 9.347, 12.647], [2.289, 4.449, 9.631], [4.683, 4.481, 6.776], [1.062, 8.854, 11.88], [3.943, 9.515, 11.831], [6.883, 8.698, 11.378], [9.184, 2.269, 9.664], [3.076, 2.492, 6.014], [8.384, 1.41, 13.931], [0.174, 5.792, 10.431], [6.43, 4.784, 8.659], [8.632, 7.352, 10.148], [9.149, 4.119, 7.672], [7.606, 7.254, 11.37], [2.651, 0.53, 7.549], [4.084, 7.899, 12.073], [9.586, 7.378, 6.658], [9.504, 0.503, 5.233], [8.792, 3.213, 5.232], [6.974, 1.133, 5.042], [3.101, 2.323, 11.034], [6.045, 9.573, 6.388], [7.98, 1.992, 10.764], [5.433, 1.809, 6.93], [8.686, 4.574, 6.178], [0.999, 1.317, 12.485], [9.73, 9.324, 14.196], [1.428, 4.935, 10.901], [1.196, 0.878, 8.183], [9.649, 2.167, 14.618], [10.424, 8.464, 5.76], [8.133, 7.631, 17.291], [1.421, 2.571, 21.231], [1.313, 7.844, 21.333], [9.784, 3.887, 17.408], [10.096, 1.266, 23.142], [3.045, 4.087, 20.836], [8.045, 10.278, 20.268], [6.1, 1.158, 18.299], [6.694, 4.592, 20.865], [10.005, 3.963, 20.86], [9.925, 9.389, 20.651], [8.151, 1.679, 19.404], [6.596, 5.044, 24.531], [1.244, 5.177, 20.956], [4.847, 8.996, 24.895], [4.342, 2.421, 21.241], [4.847, 7.628, 23.425], [7.314, 5.106, 14.227], [3.091, 3.794, 22.945], [6.595, 6.512, 23.136], [10.099, 3.794, 22.948], [10.095, 5.043, 24.534], [3.094, 1.265, 23.14], [0.766, 2.835, 13.773], [4.843, 3.747, 24.896], [1.348, 8.993, 24.897], [8.373, 7.989, 21.305], [10.095, 6.513, 23.14], [6.389, 2.836, 19.948], [1.348, 3.746, 24.908], [1.345, 0.936, 24.957], [8.345, 0.94, 24.956], [6.153, 3.592, 16.706], [8.342, 6.191, 24.954], [6.603, 3.792, 22.948], [4.847, 0.938, 24.949], [1.157, 8.554, 17.024], [4.846, 2.378, 23.424], [6.603, 9.042, 22.942], [1.251, 6.738, 19.63], [1.345, 7.628, 23.422], [1.344, 6.19, 24.955], [8.346, 7.63, 23.423], [10.106, 7.256, 16.989], [7.128, 1.977, 14.785], [8.535, 5.211, 21.262], [4.735, 5.06, 20.999], [10.029, 0.791, 19.399], [10.096, 10.29, 24.528], [1.465, 1.298, 19.507], [6.022, 8.553, 18.933], [0.767, 3.213, 18.82], [3.097, 6.514, 23.14], [6.598, 10.293, 24.527], [10.098, 9.042, 22.941], [8.615, 2.42, 21.297], [6.671, 8.906, 20.869], [3.45, 0.28, 19.599], [1.345, 2.381, 23.431], [8.348, 2.382, 23.429], [3.095, 10.289, 24.527], [8.351, 3.748, 24.906], [2.033, 4.391, 14.081], [9.943, 4.676, 13.499], [3.094, 5.042, 24.532], [6.599, 1.264, 23.137], [1.314, 10.258, 20.822], [4.847, 6.19, 24.958], [8.349, 8.996, 24.898], [3.025, 9.015, 20.787], [3.095, 9.041, 22.94], [4.822, 8.111, 21.334], [2.386, 3.817, 17.795], [6.531, 7.125, 17.973], [1.39, 6.303, 15.893], [1.661, 0.751, 17.512], [3.315, 2.735, 18.95], [4.546, 2.512, 13.632], [4.944, 1.434, 19.766], [6.625, 2.115, 16.497], [2.617, 5.407, 15.262], [10.45, 5.72, 18.256], [2.839, 7.808, 19.282], [6.686, 5.755, 19.124], [9.257, 5.461, 16.048], [1.078, 3.64, 16.51], [5.645, 0.251, 20.84], [9.526, 7.818, 14.902], [10.263, 8.128, 19.137], [8.831, 5.852, 14.194], [8.848, 3.666, 19.161], [1.61, 10.025, 16.307], [3.052, 9.872, 15.509], [3.451, 4.388, 16.501], [8.416, 10.288, 14.16], [3.575, 6.452, 14.204], [2.567, 5.15, 18.828], [3.949, 1.168, 14.486], [2.256, 1.781, 14.772], [0.288, 10.12, 15.126], [5.403, 6.795, 16.735], [8.317, 2.154, 17.27]]}, "structure_after_r2SCAN": {"cell_angstrom": [10.5, 10.5, 30.0], "elements": "O Si Si Si O O O Si O O O O O O O Si O O Si Si O O Si O O Si O O Si O Si O Si O Si O O O Si O O O O O Si Si O O O Si O O O O Si O O Si O O O O O Si O Si O Si Si Si O O O O O Hf O Hf O O Hf Hf Hf Hf Hf O O O Hf O O O O Hf O Hf O O O O O O O O O O O O O Hf O Hf Hf O Hf Hf O O O O Hf Hf O O O Hf O O Hf O Hf Hf Hf O O O Hf O O O O Hf O O V W O O O O W V V O O O O O O O O W O V O O O O O W O O O O", "tags": "111010100110101011000100100011101000011111101111011010101000010100111010111121111111212121222221221212221222122122211111211122211122221122122121111111111111111111111111111111", "positions_angstrom": [[2.308, 9.756, 11.438], [6.409, 9.722, 10.197], [2.971, 6.761, 12.492], [6.634, 8.382, 7.3], [8.501, 1.777, 12.268], [3.826, 2.789, 8.615], [4.211, 9.801, 13.162], [9.465, 2.589, 8.068], [0.504, 2.255, 7.604], [1.725, 7.725, 12.923], [0.618, 8.152, 10.438], [0.215, 10.23, 7.562], [4.813, 9.95, 10.484], [9.564, 5.928, 5.881], [7.161, 0.638, 10.339], [0.152, 10.073, 5.926], [0.657, 3.377, 11.22], [7.022, 3.307, 10.747], [8.408, 1.641, 5.631], [4.251, 2.934, 7.076], [5.741, 6.997, 7.302], [5.167, 0.621, 15.798], [5.97, 5.375, 7.223], [7.142, 5.053, 6.159], [6.629, 5.96, 11.039], [5.689, 0.572, 5.893], [8.088, 7.968, 6.757], [10.138, 7.206, 8.191], [1.466, 1.936, 11.124], [2.221, 5.552, 11.748], [6.226, 4.612, 10.256], [8.391, 1.663, 7.266], [3.463, 3.552, 9.948], [6.766, 9.087, 8.742], [2.854, 0.858, 5.939], [1.548, 0.157, 5.267], [4.211, 0.313, 5.223], [1.151, 1.022, 9.801], [10.085, 7.123, 9.761], [8.455, 6.946, 12.634], [4.661, 4.416, 10.561], [10.245, 9.276, 12.607], [2.208, 4.489, 9.493], [4.683, 4.481, 6.776], [1.075, 8.768, 11.856], [3.864, 9.319, 11.634], [6.798, 8.661, 11.389], [9.133, 2.27, 9.638], [3.076, 2.492, 6.014], [8.441, 1.446, 13.859], [-0.079, 5.652, 10.319], [6.43, 4.784, 8.659], [8.56, 7.438, 10.087], [9.149, 4.119, 7.672], [7.557, 7.236, 11.313], [2.651, 0.53, 7.549], [3.93, 7.694, 11.564], [9.586, 7.378, 6.658], [9.504, 0.503, 5.233], [8.792, 3.213, 5.232], [6.974, 1.133, 5.042], [3.018, 2.413, 11.008], [6.045, 9.573, 6.388], [7.959, 1.993, 10.742], [5.433, 1.809, 6.93], [8.686, 4.574, 6.178], [1.133, 1.378, 12.594], [9.694, 9.254, 14.135], [1.215, 4.814, 10.728], [1.196, 0.878, 8.183], [9.619, 2.232, 14.669], [10.424, 8.464, 5.76], [7.462, 7.375, 17.006], [1.0, 2.508, 20.995], [0.845, 7.726, 21.078], [9.609, 3.649, 17.06], [9.622, 1.208, 22.949], [2.571, 3.997, 20.636], [7.662, 10.208, 20.11], [5.805, 1.039, 18.22], [6.079, 4.545, 20.731], [9.463, 4.053, 20.72], [9.503, 9.263, 20.46], [7.835, 1.61, 19.245], [6.122, 4.987, 24.337], [0.773, 5.103, 20.647], [4.374, 8.939, 24.702], [4.036, 2.45, 21.093], [4.374, 7.571, 23.231], [7.59, 4.602, 13.626], [2.618, 3.736, 22.751], [6.122, 6.454, 22.943], [9.626, 3.736, 22.754], [9.622, 4.985, 24.34], [2.62, 1.207, 22.946], [1.014, 2.683, 14.128], [4.369, 3.689, 24.702], [0.875, 8.935, 24.703], [7.905, 7.923, 21.119], [9.621, 6.455, 22.947], [6.024, 2.852, 19.701], [0.874, 3.688, 24.714], [0.871, 0.878, 24.764], [7.872, 0.882, 24.763], [5.861, 3.318, 16.476], [7.868, 6.133, 24.761], [6.129, 3.734, 22.754], [4.373, 0.88, 24.756], [0.829, 8.024, 16.88], [4.373, 2.321, 23.23], [6.13, 8.984, 22.748], [0.89, 6.674, 19.297], [0.872, 7.57, 23.229], [0.871, 6.132, 24.761], [7.873, 7.572, 23.229], [9.479, 7.144, 16.901], [7.083, 1.952, 14.611], [7.943, 5.204, 20.96], [4.169, 5.106, 20.854], [9.663, 0.64, 19.206], [9.622, 10.232, 24.334], [1.101, 1.152, 19.363], [5.532, 8.437, 18.746], [0.626, 2.887, 18.287], [2.624, 6.456, 22.947], [6.124, 10.235, 24.333], [9.624, 8.984, 22.747], [8.173, 2.412, 21.107], [6.225, 8.874, 20.662], [3.1, 0.223, 19.568], [0.871, 2.323, 23.238], [7.874, 2.325, 23.236], [2.621, 10.232, 24.333], [7.877, 3.69, 24.713], [2.476, 4.025, 13.899], [10.297, 4.704, 13.451], [2.621, 4.984, 24.338], [6.126, 1.206, 22.944], [0.876, 10.15, 20.693], [4.374, 6.132, 24.764], [7.876, 8.938, 24.704], [2.592, 8.933, 20.61], [2.621, 8.984, 22.746], [4.386, 8.061, 21.16], [2.212, 3.675, 17.562], [5.864, 6.974, 17.758], [1.7, 6.013, 15.358], [1.422, 0.187, 17.543], [3.071, 2.614, 18.781], [4.541, 1.901, 13.528], [4.615, 1.404, 19.601], [6.483, 1.894, 16.264], [3.023, 5.233, 14.961], [10.161, 5.549, 17.942], [2.476, 7.763, 19.07], [6.072, 5.629, 18.91], [8.979, 5.345, 15.818], [0.922, 3.54, 16.108], [5.3, 0.249, 20.725], [9.358, 7.787, 14.844], [9.74, 7.968, 18.907], [8.897, 5.637, 13.928], [8.784, 3.469, 18.904], [1.5, 9.519, 16.317], [3.005, 9.416, 15.629], [3.4, 4.09, 16.419], [8.468, 10.322, 14.115], [3.849, 6.256, 13.751], [2.243, 5.021, 18.602], [3.922, 0.629, 14.468], [2.362, 1.423, 15.01], [0.328, 9.947, 15.072], [4.64, 6.602, 16.598], [8.087, 1.971, 17.102]]}, "notes_on_the_results": {"note": "This is one small cell. Its step scatters from cell to cell by 0.6 to 1.2 V, depending on the layer, so only the mean of many is a prediction. A state's shares are as the DFT code divides it among the atoms, and another division would give other shares. In 26 of the 107 cells in the mean, cutting 3 bonds or fewer would part the two films. The other 81 have a mean shift of −0.27 ± 0.08 V."}, "run_times": ["melt and quench of 2 cells with the learned potential PET-MAD, 64 runs (174 atoms): 2,150 to 5,982 s each on 4 vCPUs (AMD EPYC, Intel Xeon).", "r²SCAN relaxation, 128 runs (174 atoms): 134 to 1,128 s each on 16 vCPUs (AMD EPYC, Intel Xeon).", "HSE06 single point (174 atoms): 727 s on 16 vCPUs (AMD EPYC)."]}